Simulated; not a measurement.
{"formula": "Sn2BiTe", "space_group": "I4_1/amd", "property": "Mössbauer parameters", "of": {"nucleus": "119Sn"}, "method": {"name": "r²SCAN+rVV10", "program": "dft", "known_error": "In our tests its isomer shifts missed 27 measured ones by 0.12 mm/s on average, and its splittings were typically a quarter off, and too large for tin(II)."}, "notes": ["The parameters are for atoms at rest. Velocities are for the γ ray of 23.87 keV. The splitting has the sign of eQVzz, for the excited level's tabulated quadrupole moment Q of −132 mb (Stone, IAEA, INDC(NDS)-0833, 2021).", "The isomer shift is against CaSnO₃ or SnO₂, from the density at the nucleus by a straight line that is fitted to the measured shifts of 27 sites. How well it ranks similar crystals hasn't been tested.", "Spin–orbit coupling is left out, which can move the gradients at and beside Sn, Bi and Te. In our tests it moved some heavy elements' by next to nothing, and Bi's in Bi₂Se₃ by over half.", "Where the asymmetry is near 1, the signs and Vzz's axis say little."], "structure": {"origin_choice": 2, "cell": {"a": 6.268, "c": 12.63}, "sites": [["Sn", "8e", 0, 0.25, 0.1235], ["Bi", "4a", 0, 0.75, 0.125], ["Te", "4b", 0, 0.25, 0.375]], "relaxed_in": "r²SCAN+rVV10", "starting_structure": "a calculated one from the Alexandria database"}, "values": {"sites": {"Sn": {"isomer_shift_mm_per_s": 2.96, "quadrupole_splitting_mm_per_s": -0.97, "Vzz_1e21_V_per_m2": 10.2, "asymmetry": 0.96, "Vzz_axis": "at right angles to c (towards a neighbouring Te)"}}}, "ground_state": {"method": "r²SCAN+rVV10", "program": "dft", "energy_above_hull_meV_per_atom": 63, "magnetic_order": "none"}, "notes_on_the_results": {"notes": ["By Löwdin's projections, Sn's valence shell holds 1.74 s and 2.19 p electrons, of which the p orbital along the axis of Vzz holds 0.67 electrons, and the two across it 0.76 each on average. These counts move charge from anions to cations, so they compare only between sites with like neighbours, and to about 0.03 electron. In our tests an imbalance of under 0.2 electron followed the gradient poorly. In a few test crystals an s electron was worth about +3.6 mm/s of shift, and a p electron −0.4.", "The remaining notes are on the crystal's structure and ground state.", "The crystal's relaxation began in space group Pmna with 16 atoms in the primitive cell, and ended within 0.03 Å of the higher symmetry of space group I4_1/amd."]}, "run_times": {"this_property": ["r²SCAN+rVV10 single point with electric field gradients, 2 runs (8 atoms): 18 s (800 k-points) and 20 s (1,600 k-points) on 16 vCPUs (Intel Xeon).", "r²SCAN+rVV10 single point (8 atoms, 392 k-points): 31 s on 4 vCPUs (Intel Xeon).", "Together these used 12 vCPU-minutes."]}}